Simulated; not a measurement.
{"formula": "CaNi2Ga2B", "space_group": "P4/mmm", "property": "plasma frequency and Fermi velocity", "method": {"name": "r²SCAN", "program": "The DFT code and BoltzTraP2 26.3.1", "known_error": "In our tests on 28 metals, its plasma frequencies missed the measured ones by 13% in the median and were mostly too high, most of all in the magnets Fe and FeSn, at 1.7 and 2.6 times the measured."}, "notes": ["BoltzTraP2 interpolated the bands from 540 irreducible k-points. The sums over the Fermi surface are at 300 K, without spin–orbit coupling. The plasma frequency is Drude's, unscreened. All electrons are taken to have one mean free path λ, which isn't calculated. Correlations that make electrons heavier are left out."], "structure": {"cell": {"a": 3.965, "c": 5.498}, "sites": [["Ca", "1a", 0, 0, 0], ["Ni", "2e", 0, 0.5, 0.5], ["Ga", "2h", 0.5, 0.5, 0.2388], ["B", "1b", 0, 0, 0.5]], "relaxed_in": "r²SCAN", "starting_structure": "a calculated one from the Alexandria database"}, "values": {"plasma_frequency_eV": 4.57, "rms_fermi_velocity_1e5_m_per_s": 5.88, "resistivity_times_mean_free_path_1e-16_ohm_m2": 14.2, "lowest_plasma_frequency_eV": 3.19, "highest_plasma_frequency_eV": 5.13, "resistivity_times_mean_free_path_along_best_axis_1e-16_ohm_m2": 11.2, "resistivity_times_mean_free_path_along_worst_axis_1e-16_ohm_m2": 31.2}, "ground_state": {"method": "r²SCAN", "program": "dft", "energy_above_hull_meV_per_atom": 88, "magnetic_order": "none"}, "notes_on_the_results": {"notes": ["The plasma frequency is 5.13 eV in the ab plane and 3.19 along c, with a root mean square of 4.57. On their own k-mesh, these sums have 0.33 states per eV and atom at the Fermi level.", "The resistivity times λ is 11.2 × 10⁻¹⁶ Ω m² in the ab plane and 31.2 along c, with a harmonic mean of 14.2."]}, "run_times": {"this_property": ["r²SCAN single point with band energies, 4 runs (6 atoms, 490 k-points): from 9 s (bands at 90 k-points) to 24 s (bands at 320 k-points) on 4 vCPUs (Intel Xeon), summing to 69 s.", "r²SCAN single point with band energies (6 atoms, 490 k-points, bands at 540 k-points): 6 s on 16 vCPUs (Intel Xeon).", "BoltzTraP2, band interpolation and Boltzmann transport, 3 runs (6 atoms, 3 bands): from 5 s (224 irreducible k-points) to 8 s (540 irreducible k-points) on 4 vCPUs (AMD EPYC), summing to 19 s.", "Together these used 7.5 vCPU-minutes."]}}